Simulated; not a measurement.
{"formula": "Mg5TiAu6", "space_group": "Immm", "property": "orbital make-up of the electronic states", "method": {"name": "r²SCAN, with Löwdin's projections of the states", "program": "our DFT code", "known_error": "In our tests on 61 crystals, our DFT code and VASP agreed within 0.05 eV on a centre and 1 point on a share nine times in ten, but another choice of orbitals often changes a share by 10 to 60% of itself, and typically moves a centre by 0.1 eV, or by 0.3 for an early metal's d and 0.7 for a metal's p."}, "notes": ["Our DFT code projects the states on free atoms' orbitals, made orthogonal by Löwdin's method, and our own script averages over energy, so counts and shares are approximate.", "A shell's centre is the mean energy of the middle 80% of its filled states, over all its element's atoms, and its marks are the means around their 10% and 90% points. Its count includes its share of the bonds, so a formally empty shell has one too.", "Energies are from the Fermi level, and states are counted down to −12 eV, or −17 for Ti 3d. A shell may have gaps between its marks, so its centre is a mean and needn't be a level. Weight in a distant band can pull a mark far out, and the centre too.", "Densities of states are of both spins, and are converged to about 5%, except beside narrow peaks and in dips. Those at the Fermi level are averaged over about 0.1 eV, so beside a steep edge they take in its tail.", "These states are calculated without spin–orbit coupling, which would split Au 5d."], "caution": "Some of these results are doubtful; see the notes after them.", "structure": {"cell": {"a": 4.614, "b": 6.543, "c": 13.896}, "sites": [["Mg", "2a", 0, 0, 0], ["Mg", "4i", 0, 0, 0.3283], ["Mg", "4j", 0.5, 0, 0.1657], ["Ti", "2d", 0.5, 0, 0.5], ["Au", "4h", 0, 0.2323, 0.5], ["Au", "8l", 0, 0.2545, 0.1612]], "relaxed_in": "r²SCAN", "starting_structure": "a calculated one from the Alexandria database"}, "values": {"filled_shells": {"Ti 3d": {"electrons_per_atom": 3.0, "centre_eV": -2.08, "lower_mark_eV": -5.9, "upper_mark_eV": -0.2}, "Au 5d": {"electrons_per_atom": 9.8, "centre_eV": -5.12, "lower_mark_eV": -6.2, "upper_mark_eV": -3.9}}, "states_at_the_fermi_level_per_eV_per_atom": 0.42, "mean_states_per_eV_per_atom_in_ranges_from_the_fermi_level": {"−1.5 to 0 eV": 0.36, "−0.3 to 0 eV": 0.41, "0 to 0.3 eV": 0.43, "0 to 1.5 eV": 0.48}, "shares_at_the_fermi_level_percent": {"Ti 3d": 40, "Au 5d": 9, "the rest": 51}, "states_at_the_fermi_level_per_eV_per_atom_of_its_element": {"Ti 3d": 2.01, "Au 5d": 0.073}}, "ground_state": {"method": "r²SCAN", "program": "our DFT code", "energy_above_hull_meV_per_atom": 22, "magnetic_order": "ferromagnetic"}, "notes_on_the_results": {"notes": ["Within 1.5 eV of the Fermi level the density of states, per eV and atom and averaged over about 0.1 eV, is highest (0.63) at +1.20 eV. Within 1.5 eV of the Fermi level it is lowest (0.29) at the lower end of that range.", "The rest of the states lies in shells that aren't named, such as most elements' outer s, or in no orbital, as between the atoms. At the Fermi level it is so large that the named shells are a poor description. Most metals' empty p shells aren't projected on, so their neighbours' counts and shares take in part of that weight.", "The remaining notes are on the crystal's structure and ground state.", "DFT often gives a metal weak moments that the real one lacks, so this one's may not be real."]}, "run_times": {"this_property": ["Our DFT code, r²SCAN single point with density of states, 3 runs (12 atoms, 15×15×15 k-mesh for the density of states, spin-polarised): from 2.2 min (8×8×8 k-mesh) to 5.1 min (12×12×12 k-mesh) on 16 vCPUs (AMD EPYC), summing to 12 min."]}}